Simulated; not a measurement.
{"formula": "La4CoPd3", "space_group": "Pmm2", "property": "orbital make-up of the electronic states", "method": {"name": "r²SCAN, with Löwdin's projections of the states", "program": "our DFT code", "known_error": "In our tests on 61 crystals, our DFT code and VASP agreed within 0.05 eV on a centre and 1 point on a share nine times in ten, but another choice of orbitals often changes a share by 10 to 60% of itself, and typically moves a centre by 0.1 eV, or by 0.3 for an early metal's d and 0.7 for a metal's p."}, "notes": ["Our DFT code projects the states on free atoms' orbitals, made orthogonal by Löwdin's method, and our own script averages over energy, so counts and shares are approximate.", "A shell's centre is the mean energy of the middle 80% of its filled states, over all its element's atoms, and its marks are the means around their 10% and 90% points. Its count includes its share of the bonds, so a formally empty shell has one too.", "Energies are from the Fermi level, and states are counted down to −12 eV, or −17 for La 5d. A shell may have gaps between its marks, so its centre is a mean and needn't be a level. Weight in a distant band can pull a mark far out, and the centre too.", "Densities of states are of both spins, and are converged to about 5%, except beside narrow peaks and in dips. Those at the Fermi level are averaged over about 0.1 eV, so beside a steep edge they take in its tail.", "The rest of the states lies in shells that aren't named, such as most elements' outer s, or in no orbital, as between the atoms. Most metals' empty p shells aren't projected on, so their neighbours' counts and shares take in part of that weight.", "The d shell of La is wide enough to take in part of the neighbours' states, so its weight in the filled states and at the Fermi level can be too high.", "The f shell of La is empty in the free atom, so its count is mixed in from other states, and its weight in the filled states and at the Fermi level depends much on the projection.", "The remaining notes are on the crystal's structure and ground state.", "r²SCAN puts the magnetic metals Cr, Fe and Co too low in energy beside many of their compounds, so one that has been made can seem unstable, most of all where that element is among its competing phases.", "r²SCAN can give a metal moments that are too large, or that the real one lacks, and can choose the wrong order."], "structure": {"cell": {"a": 3.911, "b": 4.659, "c": 10.94}, "sites": [["La", "1a", 0, 0, 0], ["La", "1b", 0, 0.5, 0.2822], ["La", "1c", 0.5, 0, 0.523], ["La", "1d", 0.5, 0.5, 0.7873], ["Co", "1a", 0, 0, 0.7415], ["Pd", "1b", 0, 0.5, 0.5665], ["Pd", "1c", 0.5, 0, 0.2356], ["Pd", "1d", 0.5, 0.5, 0.0673]], "relaxed_in": "r²SCAN", "starting_structure": "a calculated one from the Alexandria database"}, "values": {"filled_shells": {"La 5d": {"electrons_per_atom": 2.2, "centre_eV": -2.01, "lower_mark_eV": -4.0, "upper_mark_eV": -0.3}, "La 4f": {"electrons_per_atom": 0.2, "centre_eV": -1.93, "lower_mark_eV": -3.8, "upper_mark_eV": -0.3}, "Co 3d": {"electrons_per_atom": 7.8, "centre_eV": -1.68, "lower_mark_eV": -2.8, "upper_mark_eV": -0.8}, "Pd 4d": {"electrons_per_atom": 9.2, "centre_eV": -3.39, "lower_mark_eV": -4.0, "upper_mark_eV": -2.5}}, "states_at_the_fermi_level_per_eV_per_atom": 0.68, "mean_states_per_eV_per_atom_in_ranges_from_the_fermi_level": {"−1.5 to 0 eV": 0.73, "−0.3 to 0 eV": 0.6, "0 to 0.3 eV": 0.73, "0 to 1.5 eV": 1.01}, "shares_at_the_fermi_level_percent": {"La 5d": 60, "Co 3d": 7, "La 4f": 6, "Pd 4d": 5, "the rest": 22}, "states_at_the_fermi_level_per_eV_per_atom_of_its_element": {"La 5d": 0.83, "La 4f": 0.077, "Co 3d": 0.37, "Pd 4d": 0.097}}, "ground_state": {"method": "r²SCAN", "program": "our DFT code", "energy_above_hull_meV_per_atom": 54, "magnetic_order": "antiferromagnetic"}, "notes_on_the_results": {"notes": ["Within 1.5 eV of the Fermi level the density of states, per eV and atom and averaged over about 0.1 eV, is highest (1.59) at the upper end of that range. Within 1.5 eV of the Fermi level it is lowest (0.53) at −1.40 eV."]}, "run_times": {"this_property": ["Our DFT code, r²SCAN single point with density of states (16 atoms, 144 k-points, 714-point k-mesh for the density of states, spin-polarised): 3.1 min on 16 vCPUs (AMD EPYC)."]}}